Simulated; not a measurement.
{"material": "P6/mmm SrPd₅(0001) on I4/mmm Y₂BiO₂(001)", "family": "joints between two conductors", "design": {"substrate": "Y2BiO2", "film": "SrPd5", "fit": 1}, "method": "One abrupt interface between two stoichiometric slabs in vacuum, at 0 K, with the film strained to the substrate. Indices are on the axes of each space group's standard setting. Each crystal was relaxed beforehand in r²SCAN+rVV10 in VASP. The learned potential PET-MAD ranked its faces and endings, and with D3 chose the arrangement, and but for magnetic metals and some other magnets set the film's thinning and inner displacements and each slab's far face, which DFT holds as they are. r²SCAN+rVV10 in our DFT code (PAW, 480 eV, dipole correction) relaxed up to 6 Å on each side of the interface, and the same atoms of each slab alone, for up to three pairs of endings. The values are those of the pair with the highest work of separation less the cost of its two cuts, which is the potential's less what the bare slabs gain in DFT.", "check_against_measurements": {"summary": "The works were compared with published values for 30 pairs. The 6 pairs of solid elements, whose values rest on estimated surface energies, were 0.27 J/m² off (root mean square), but the 24 of a metal on a carbide, nitride or boride, mostly measured as liquid drops and then raised by 28% (the median by which the solid metals' calculated surface energies exceed their liquids' measured surface tensions), were 1.3 J/m² too high on average, and their differences hardly beat predicting none (1.15 against 1.26 J/m²). The work functions of 41 faces, nearly all of elements, were 0.31 eV off, and 0.11 eV too low on average. Works between other compounds, and the distance, are unchecked. About a fifth of the library was added after this comparison: most of its magnets, ordered alloys and semimetals, every crystal of over 24 atoms, and those with Pr, Nd or a noble gas.", "properties": {"work of separation": {"bar": "missed, with an error in a change of 1.18 J/m², against a bar of 0.45 and 1.44 for predicting no change", "least_change_taken_as_resolved": "1.45 J/m²"}, "contact potential": {"bar": "missed, with an error in a change of 0.41 eV, against a bar of 0.30 and 0.82 for predicting no change", "least_change_taken_as_resolved": "0.45 eV"}}}, "warnings": ["Nothing tests how far the two crystals would react in time, or whether this interface could be grown. Other faces, endings or oxygen contents can give very different values."], "substrate": {"formula": "Y2BiO2", "space_group": "I4/mmm", "lattice_lengths_A": [3.855, 3.855, 13.401], "face": "(001)", "cells_in_the_ending": 1, "outer_planes_before_relaxing": "Y, O₂ at 1.1 Å, Y at 2.2 Å", "on_the_relaxed_bare_face": "each element's outermost atom lies at a depth of 0.0 Å for Y, 1.0 Å for O and 4.3 Å for Bi", "bare_work_function_eV": 4.07}, "film": {"formula": "SrPd5", "space_group": "P6/mmm", "lattice_lengths_A": [5.387, 5.387, 4.39], "face": "(0001)", "cells_in_the_ending": 1, "outer_planes_before_relaxing": "Pd₃, SrPd₂ at 2.2 Å", "on_the_relaxed_bare_face": "each element's outermost atom lies at a depth of 0.0 Å for Pd and 2.1 Å for Sr", "note": "The lattice lengths are the unstrained crystal's, and the bare levels the strained film's.", "bare_work_function_eV": 5.1}, "fit": "3 cells of SrPd₅(0001) on 5 of Y₂BiO₂(001), with [11-20] along [1-10], in 74.3 Å² and 104 atoms; the film is strained by +1.2% and −2.6% in the plane and +0.8% along its normal", "values": {"work_of_separation_J_per_m2": 3.34, "shortest_distance_across_A": 2.67, "contact_potential_eV": 1.03}, "standard_errors": {}, "definitions": {"work_of_separation_J_per_m2": "The energy to part the interface into two relaxed slabs, with the film still strained.", "shortest_distance_across_A": "The shortest distance between an atom of the substrate and one of the film.", "contact_potential_eV": "The film's work function less the substrate's, on the bare faces that join."}, "search": ["the learned potential PET-MAD, with D3's dispersion, relaxed 32 placings of 4 pairs of endings, and has a work of separation of 3.41 J/m² for this one", "Y₂BiO₂ ends, before relaxing and in one cell of its face, in Y, O₂ at 1.1 Å, Y at 2.2 Å", "SrPd₅ ends, before relaxing and in one cell of its face, in Pd₃, SrPd₂ at 2.2 Å"], "other_endings": ["in the same DFT with Y₂BiO₂ ending in Bi, Y at 2.2 Å, which ranks 0.78 J/m² behind: contact potential +0.04 eV and work of separation 2.47 J/m², with a bare work function of 5.06 eV for Y₂BiO₂ and Pd–Bi nearest across (its joined cell's furthest atom, of Bi, moved 1.34 Å; less sure, for a rearranged joined cell)", "in the same DFT with SrPd₅ ending in SrPd₂, Pd₃ at 2.2 Å, which ranks 0.78 J/m² behind: contact potential −0.15 eV and work of separation 2.58 J/m², with a bare work function of 3.92 eV for SrPd₅ and Pd–Y nearest across (its joined cell's furthest atom, of Sr, moved 0.64 Å)"], "bonding": "shortest distance across 2.67 Å (Pd–Y, the film's atom first); contacts within 1.17 times their covalent radii and 0.7 Å of both atoms' shortest: Pd–Y 17.5 per nm² at 2.67–3.44 Å", "structure": {"cell_A": [[3.855, 3.855, 0.0], [-11.566, 7.71, 0.0], [0.0, 0.0, 38.4]], "symbols": "Bi Y O O Y Bi Y O O Y Bi Y O O Y Bi Y O O Y Bi Y O O Y Bi Y O O Y Bi Y O O Y Bi Y O O Y Bi Y O O Y Bi Y O O Y Sr Pd Pd Pd Pd Pd Sr Pd Pd Pd Pd Pd Sr Pd Pd Pd Pd Pd Sr Pd Pd Pd Pd Pd Sr Pd Pd Pd Pd Pd Sr Pd Pd Pd Pd Pd Sr Pd Pd Pd Pd Pd Sr Pd Pd Pd Pd Pd Sr Pd Pd Pd Pd Pd", "substrate_atoms": 50, "positions_from_the_learned_potential_A": [[-7.72, 7.71, 6.84], [-5.79, 9.64, 9.3], [-9.65, 7.71, 10.42], [-7.72, 5.78, 10.42], [-7.72, 7.71, 11.51], [-5.78, 9.64, 13.72], [-7.69, 7.7, 16.03], [-7.72, 5.8, 17.17], [-9.64, 7.7, 17.1], [-5.8, 9.66, 18.31], [-3.86, 3.85, 6.84], [-1.94, 5.78, 9.3], [-1.94, 7.71, 10.42], [-0.01, 5.78, 10.42], [-3.87, 3.86, 11.51], [-1.93, 5.78, 13.72], [-3.89, 3.91, 15.93], [-0.0, 5.8, 16.97], [-5.79, 3.9, 17.06], [-1.92, 5.8, 18.07], [-3.86, 7.71, 6.84], [-5.79, 5.78, 9.3], [-5.79, 7.71, 10.42], [-3.86, 5.78, 10.42], [-3.87, 7.71, 11.51], [-5.78, 5.78, 13.72], [-3.9, 7.75, 16.03], [-3.88, 5.8, 17.09], [-5.79, 7.73, 17.17], [-5.79, 5.78, 18.28], [3.85, 3.85, 6.84], [1.92, 1.93, 9.3], [1.92, 3.86, 10.42], [-7.72, 9.64, 10.42], [3.84, 3.86, 11.51], [1.93, 1.93, 13.72], [-11.54, 7.7, 15.94], [-7.69, 9.66, 17.06], [1.92, 3.87, 17.0], [1.93, 1.96, 18.09], [-0.01, 3.85, 6.84], [-1.94, 1.93, 9.3], [-1.94, 3.86, 10.42], [-0.01, 1.93, 10.42], [-0.01, 3.86, 11.51], [-1.93, 1.93, 13.72], [-0.0, 3.87, 15.88], [-0.0, 1.95, 17.0], [-1.93, 3.87, 16.98], [-1.94, 1.95, 18.06], [0.31, 3.95, 31.27], [-9.09, 9.5, 31.56], [-0.56, 0.98, 31.56], [0.95, 1.38, 29.34], [-8.04, 8.45, 29.34], [2.88, 3.31, 29.34], [0.31, 3.95, 27.08], [-9.11, 9.52, 27.15], [-0.54, 0.95, 27.15], [0.96, 1.38, 24.94], [-8.04, 8.44, 24.96], [2.88, 3.3, 24.98], [0.29, 3.93, 22.74], [-9.03, 9.53, 22.73], [-0.55, 0.86, 22.8], [0.98, 1.32, 20.63], [-8.0, 8.46, 20.42], [2.92, 3.32, 20.49], [-6.11, 10.38, 31.27], [-3.95, 8.22, 31.56], [-6.99, 7.4, 31.56], [-5.47, 7.81, 29.34], [-2.9, 7.16, 29.34], [-7.4, 5.88, 29.34], [-6.11, 10.38, 27.08], [-3.97, 8.23, 27.15], [-6.97, 7.38, 27.15], [-5.47, 7.81, 24.94], [-2.9, 7.16, 24.96], [-7.39, 5.88, 24.94], [-6.08, 10.38, 22.78], [-3.96, 8.21, 22.74], [-6.99, 7.42, 22.73], [-5.47, 7.73, 20.54], [-2.88, 7.22, 20.47], [-7.52, 5.89, 20.57], [-4.83, 5.24, 31.27], [-2.67, 3.08, 31.56], [-1.85, 6.12, 31.56], [-0.33, 6.52, 29.34], [-1.62, 2.02, 29.34], [-2.26, 4.59, 29.34], [-4.83, 5.24, 27.08], [-2.69, 3.09, 27.15], [-1.83, 6.09, 27.15], [-0.34, 6.52, 24.98], [-1.62, 2.02, 24.95], [-2.25, 4.6, 24.94], [-4.83, 5.27, 22.77], [-2.77, 3.09, 22.79], [-1.8, 6.17, 22.74], [-0.3, 6.58, 20.47], [-1.57, 2.06, 20.7], [-2.26, 4.62, 20.61]], "relaxed_positions_A": [[-7.72, 7.71, 6.84], [-5.79, 9.64, 9.3], [-9.65, 7.71, 10.42], [-7.72, 5.78, 10.42], [-7.72, 7.71, 11.51], [-5.78, 9.64, 13.72], [-7.69, 7.7, 16.04], [-7.72, 5.79, 17.17], [-9.63, 7.7, 17.11], [-5.79, 9.65, 18.3], [-3.86, 3.85, 6.84], [-1.94, 5.78, 9.3], [-1.94, 7.71, 10.42], [-0.01, 5.78, 10.42], [-3.87, 3.86, 11.51], [-1.93, 5.78, 13.72], [-3.88, 3.9, 15.94], [-0.0, 5.79, 16.99], [-5.78, 3.9, 17.07], [-1.91, 5.8, 18.08], [-3.86, 7.71, 6.84], [-5.79, 5.78, 9.3], [-5.79, 7.71, 10.42], [-3.86, 5.78, 10.42], [-3.87, 7.71, 11.51], [-5.78, 5.78, 13.72], [-3.88, 7.75, 16.03], [-3.88, 5.8, 17.1], [-5.79, 7.73, 17.17], [-5.78, 5.79, 18.26], [3.85, 3.85, 6.84], [1.92, 1.93, 9.3], [1.92, 3.86, 10.42], [-7.72, 9.64, 10.42], [3.84, 3.86, 11.51], [1.93, 1.93, 13.72], [-11.54, 7.7, 15.97], [-7.68, 9.65, 17.09], [1.92, 3.87, 17.02], [1.93, 1.95, 18.1], [-0.01, 3.85, 6.84], [-1.94, 1.93, 9.3], [-1.94, 3.86, 10.42], [-0.01, 1.93, 10.42], [-0.01, 3.86, 11.51], [-1.93, 1.93, 13.72], [0.0, 3.86, 15.9], [0.0, 1.95, 17.02], [-1.93, 3.87, 17.0], [-1.94, 1.95, 18.07], [0.31, 3.95, 31.3], [-9.09, 9.5, 31.6], [-0.56, 0.97, 31.6], [0.95, 1.38, 29.38], [-8.04, 8.44, 29.37], [2.88, 3.3, 29.38], [0.31, 3.95, 27.12], [-9.11, 9.52, 27.18], [-0.55, 0.95, 27.19], [0.96, 1.38, 24.97], [-8.04, 8.44, 25.0], [2.87, 3.3, 25.01], [0.29, 3.92, 22.74], [-9.02, 9.53, 22.76], [-0.56, 0.86, 22.83], [0.97, 1.35, 20.65], [-8.03, 8.45, 20.43], [2.93, 3.32, 20.51], [-6.12, 10.38, 31.3], [-3.95, 8.22, 31.6], [-6.99, 7.4, 31.6], [-5.47, 7.8, 29.38], [-2.9, 7.16, 29.37], [-7.4, 5.88, 29.38], [-6.12, 10.37, 27.12], [-3.97, 8.23, 27.18], [-6.97, 7.37, 27.19], [-5.47, 7.8, 24.98], [-2.9, 7.16, 24.99], [-7.4, 5.88, 24.97], [-6.08, 10.38, 22.79], [-3.95, 8.19, 22.77], [-7.0, 7.43, 22.76], [-5.49, 7.75, 20.57], [-2.9, 7.19, 20.48], [-7.49, 5.88, 20.59], [-4.83, 5.24, 31.3], [-2.67, 3.08, 31.6], [-1.85, 6.11, 31.6], [-0.33, 6.52, 29.38], [-1.62, 2.02, 29.37], [-2.26, 4.59, 29.38], [-4.83, 5.23, 27.12], [-2.69, 3.09, 27.18], [-1.83, 6.09, 27.19], [-0.34, 6.51, 25.01], [-1.62, 2.02, 24.98], [-2.26, 4.6, 24.97], [-4.84, 5.26, 22.76], [-2.78, 3.09, 22.82], [-1.81, 6.17, 22.76], [-0.31, 6.57, 20.5], [-1.59, 2.04, 20.72], [-2.25, 4.6, 20.62]], "largest_force_eV_per_A": 0.019}, "run_times": ["structure search with the learned potential PET-MAD and D3 (104 atoms): 243 s on 16 vCPUs (AMD EPYC).", "r²SCAN+rVV10 relaxation of a slab in our DFT code, 7 runs (50 to 104 atoms): 72 to 571 s each on 16 vCPUs (AMD EPYC, Intel Xeon).", "r²SCAN+rVV10 single point of a slab in our DFT code, 7 runs (50 to 104 atoms): 68 to 620 s each on 16 vCPUs (AMD EPYC, Intel Xeon)."]}